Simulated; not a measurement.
{"series": "Guests put into the same voids of amorphous TaN, in which only the guest changes", "guest": "Nb", "host": "amorphous TaN", "what": "One extra Nb atom, put in turn into each cell's roomiest void and the roomiest that lies 4.5 Å or more from that, and the lowest way that was found out of the place in which it comes to rest. That can be the site of a host atom, which it has pushed away. These are single hops, often uphill or with neighbours moving too, and not a path across the film.", "method": "Plane-wave PAW DFT in our DFT code, in neutral cells at the host's own lattice, with a Gaussian smearing of 0.1 eV and no vibrational terms. r²SCAN relaxed the atoms to about 0.025 eV/Å, and ran climbing-image elastic bands to 0.06, at the one k-point (¼, ¼, ¼) and without the program's default test that a top has only one unstable direction. Its energies are single points with a search for lower electronic states, on a shifted 2×2×2 mesh, with a smooth cutoff centred on 510 eV, and are extrapolated to no smearing. PBEsol and RPBE have the same structures, scaled to the host's volume in that functional, with no relaxation or search of their own, so a very low barrier can come out negative. They start from r²SCAN's state, or for a foreign guest from V to Ni afresh, with a moment on it.", "search": "The learned potential PET-MAD-S 1.6 let the guest fall, up to six times, to any lower state that it found within 2 Å or behind a barrier under 0.3 eV. It then pulled it in up to 16 directions until it rested in a well 2 Å or more away, and relaxed up to six of those paths. r²SCAN ran up to four of the lowest. From r²SCAN's start, another learned potential then made bands to up to 32 points around the guest, and r²SCAN ran up to three of the lowest. Where r²SCAN met a lower start, both searches proposed again from there, for up to six rounds in all. r²SCAN's lowest band from the last start that moves the guest 1.8 Å or more is given, with any that ends in a well preferred. In 2 of the voids a like guest's result pointed to a much lower path or site, so its path, or its whole structure with this guest in its place, was tried too, with more rounds from any lower start. ", "definitions": "The solution energy is the cell's with the guest, less the host's and that of an atom of the guest's element. Where the host relaxed to a lower state once the guest was taken out, that state is the reference (host_settled_by_eV). The barrier is the path's top over its start, and the top over the element is the sum of those two. Any settling of the glass along the path counts in its top and end. An element's reference is its crystal, relaxed in each functional: body-centred cubic Nb. A rate is (kT/h) exp(−barrier/kT), with that prefactor assumed, for a guest that is already at the start. It ignores the hop back, and so is no rate of diffusion. Neighbours lie within 0.45 Å of the sum of the two covalent radii. Charges and volumes are Bader's, and are null where the program warned of unstable basins at or beside the guest, and for Be, whose charges proved erratic. Moments are Hirshfeld's, and in a host that is otherwise no magnet a small one on the cell alone may be an artefact. atoms_near lists those within 3.6 Å of the guest, by their x, y and z from it in Å. band is at the one k-point, and gives each image's distance of the guest from its start in Å, and its energy in eV. Of the other bands, an unfinished one was usually stopped as too high, so its top is no saddle, and one to no well ends under 0.05 eV below its top. band's_warnings are the program's own codes. estimated_change_at_a_relaxed_volume_eV comes from the pressures and the bulk modulus, and isn't included in any value.", "lab_check": "This missed its check. It rests on three loose measurements of Cu's activation energy, with a mark of 25% on average. The last probably includes the energy of solution, and our mean top over the element is 58% under it. We found no value that we could use for amorphous Ta–N, Ta–Si–N, Ti–Si–N, W–N or a carbide. In 32 scored cases in metallic glasses the same barrier was on average 53% off, and too low in all. So these single hops' barriers and rates shouldn't be taken for those of long-range diffusion. No solution energy was checked.", "known_errors": "Sites differ, so in nitrides and carbides a case's mean solution energy has a standard error of about 0.24 eV (34% of its typical size), and its mean barrier one of 0.23 eV (18%). In other hosts those are 0.16 eV (26%) and 0.18 eV (16%). A missed path leaves a barrier too high, and a missed site leaves a solution energy too high and usually its barrier too low. A settling of the glass that no run exposed counts as binding, and leaves a solution energy too low. The later rounds of the search lowered the first round's top by over 0.1 eV in 161 of 791 voids. In 5% of hops the motion across the top is chiefly the host's, so the barrier of the guest's own step may differ. In 15 cases, a search twice as hard from another seed moved 90 solution energies by a mean of 0.24 eV (31% of their mean size): 22 down and 14 up by over 0.1 eV, and at worst by 2.0. It moved 88 barriers by a mean of 0.29 eV (22% of their mean size): 22 down and 24 up by over 0.1 eV, and at worst by 2.5. It moved those 15 cases' mean barriers by a mean of 0.16 eV (12% of their mean size). Going from the one k-point to the mesh moved 1309 barriers of voids and vacancies by a mean of 0.05 eV (5% of their mean size), and a 3×3×3 mesh then moved 16 voids' barriers by a mean of 0.02 eV (1% of their mean size). VASP's r²SCAN, on the same structures, differed from 23 barriers by a mean of 0.005 eV (0.5% of their mean size). The test of a top's order left 13 voids' barriers unchanged, 12 of them in metallic glasses. Three more, in trial cells of nitrides, gave no comparison, as the repeat found a lower start. No larger cell was tried.", "the_host": {"cells": "3 periodic cells with no surface, chosen from four or five for a low energy and no strong Bragg peak, though so small a cell can be partly ordered or demixed. Learned potentials quenched them from the melt (NEP89, under 1 GPa, at about 600 K/ps; PET-MAD-S 1.6 at about 300 K/ps), with springs to keep hot anions from pairing. The learned PET-MAD-S 1.6 annealed each briefly and kept whichever of 430 or more local disturbances, swaps of unlike atoms among them, lowered it, and r²SCAN relaxed it to about zero stress. Such a glass can still settle further, and a deposited film can be more porous, less pure or crystalline.", "atoms_in_a_cell": {"N": 56, "Ta": 56}, "in_r²SCAN_without_spin": {"density_g_cm3": 13.41, "one_cell's_rough_bulk_modulus_GPa": 250, "states_at_the_Fermi_level_per_eV_and_atom": 0.26, "mean_Bader_charges_e": {"N": -1.7, "Ta": 1.7}}}, "over_the_voids": {"solution_energy_eV": {"count": 6, "mean": {"r²SCAN": 0.17, "PBEsol": -0.3, "RPBE": 0.36}, "r²SCAN's_range": [-0.33, 0.73], "r²SCAN's_standard_error": 0.17, "methods'_agreement_beyond_0.05_eV": {"on_each_member's_sign": {"agree": 1, "disagree": 3, "too_close_to_tell": 2}, "on_each_pair's_order": {"agree": 12, "disagree": 1, "too_close_to_tell": 2}}}, "barrier_eV": {"count": 6, "mean": {"r²SCAN": 1.51, "PBEsol": 1.56, "RPBE": 1.39}, "r²SCAN's_range": [0.51, 2.76], "r²SCAN's_standard_error": 0.32, "methods'_agreement_beyond_0.05_eV": {"on_each_member's_sign": {"agree": 6, "disagree": 0}, "on_each_pair's_order": {"agree": 14, "disagree": 1}}}, "top_over_the_element_eV": {"count": 6, "mean": {"r²SCAN": 1.67, "PBEsol": 1.26, "RPBE": 1.75}, "r²SCAN's_range": [0.18, 2.69], "r²SCAN's_standard_error": 0.34, "methods'_agreement_beyond_0.05_eV": {"on_each_member's_sign": {"agree": 5, "disagree": 1}, "on_each_pair's_order": {"agree": 12, "disagree": 1, "too_close_to_tell": 2}}}}, "voids": [{"cell": 1, "barrier_eV": {"r²SCAN": 1.67, "PBEsol": 2.27, "RPBE": 1.64}, "end_over_start_eV": {"r²SCAN": 0.58, "PBEsol": 0.87, "RPBE": 0.66}, "log10_of_the_hop's_rate_per_s": {"100 °C": {"r²SCAN": -9.7, "PBEsol": -17.8, "RPBE": -9.3, "spread": 8.5}, "400 °C": {"r²SCAN": 0.6, "PBEsol": -3.9, "RPBE": 0.9, "spread": 4.8}}, "host_settled_by_eV": {"r²SCAN": 0.23}, "in_r²SCAN": {"start's_distance_from_the_void_Å": 0.4, "at_the_start": {"neighbours": {"N": {"count": 5, "shortest_Å": 2.19, "mean_Å": 2.32}, "Ta": {"count": 11, "shortest_Å": 2.65, "mean_Å": 3.05}}, "charge_e": 1.07, "volume_Å³": 13.7, "moment_μB": 0.0, "atoms_near": "N -2.17 0.18 0.22; N -0.25 2.21 0.42; N -0.62 -2.21 -0.28; N 1.88 -1.43 0.05; N -0.44 0.45 2.37; Ta -1.52 -1.38 1.67; Ta 0.96 -1.93 -1.89; Ta -1.86 1.97 -1.12; Ta 1.01 2.45 -1.27; Ta -2.29 -1.39 -1.32; Ta 1.28 1.98 1.84; Ta -0.37 0.33 -3.06; Ta -1.96 1.68 1.82; Ta 3.01 -0.06 -1.22; Ta 1.06 -0.85 3.05; Ta 0.79 -3.11 0.95; N 2.51 0.43 2.22; N 2.62 2.39 0.03"}, "host_atoms_displaced_over_1_Å_at_the_start": {}, "rise_in_the_cell's_pressure_on_insertion_GPa": 0.07, "estimated_change_at_a_relaxed_volume_eV": {"solution_energy": 0.0, "barrier": -0.04}, "at_the_top": {"neighbours": {"N": {"count": 3, "shortest_Å": 1.95, "mean_Å": 2.05}, "Ta": {"count": 8, "shortest_Å": 2.66, "mean_Å": 3.05}}, "charge_e": 1.18, "volume_Å³": 14.4, "moment_μB": 0.0, "atoms_near": "N 0.56 -1.85 -0.22; N 1.66 1.23 0.08; N -1.81 -0.71 -0.87; Ta -0.50 -0.69 -2.52; Ta -0.09 0.32 2.69; Ta -2.67 -0.15 0.96; Ta 1.81 1.27 -1.94; N -1.64 1.58 1.87; Ta 2.57 0.01 1.50; N 1.20 -1.39 2.43; Ta 0.13 2.90 1.28; N -2.12 -2.11 1.41; N 2.36 -0.69 -2.31; Ta 2.07 -2.44 -1.28"}, "moving_most_across_the_top": "the guest", "at_the_end": {"neighbours": {"N": {"count": 5, "shortest_Å": 2.01, "mean_Å": 2.2}, "Ta": {"count": 9, "shortest_Å": 2.79, "mean_Å": 3.07}}, "charge_e": 1.44, "volume_Å³": 12.6, "moment_μB": 0.0}, "jump_Å": 2.59, "neighbours_left_behind": 9, "other_atoms_that_moved_over_1_Å": ["N 2.6", "Ta 2.0", "N 1.5"], "band": [[0.0, 0.0], [0.7, 0.43], [1.0, 1.2], [0.5, 1.05], [0.2, 0.69], [0.7, 0.47], [1.0, 0.89], [1.8, 1.75], [2.5, 0.9], [2.6, 0.6]], "other_bands'_tops_eV": ["1.96 (unfinished)", "2.76 (unfinished)", "3.00 (unfinished)", "3.47 (unfinished)", "4.90 (unfinished)"], "moved_with_spin": false, "rise_in_the_cell's_pressure_from_start_to_top_GPa": 1.3}}, {"cell": 1, "solution_energy_eV": {"r²SCAN": -0.06, "PBEsol": -0.45, "RPBE": 0.05}, "barrier_eV": {"r²SCAN": 2.76, "PBEsol": 2.62, "RPBE": 2.58}, "top_over_the_element_eV": {"r²SCAN": 2.69, "PBEsol": 2.18, "RPBE": 2.63}, "end_over_start_eV": {"r²SCAN": 1.83, "PBEsol": 1.78, "RPBE": 1.74}, "log10_of_the_hop's_rate_per_s": {"100 °C": {"r²SCAN": -24.3, "PBEsol": -22.5, "RPBE": -22.0, "spread": 2.3}, "400 °C": {"r²SCAN": -7.5, "PBEsol": -6.5, "RPBE": -6.2, "spread": 1.3}}, "host_settled_by_eV": {"r²SCAN": 0.23}, "in_r²SCAN": {"start's_distance_from_the_void_Å": 0.6, "at_the_start": {"neighbours": {"N": {"count": 3, "shortest_Å": 2.06, "mean_Å": 2.08}, "Ta": {"count": 12, "shortest_Å": 2.64, "mean_Å": 3.23}}, "charge_e": 1.1, "volume_Å³": 14.9, "moment_μB": 0.0, "atoms_near": "N 1.93 -0.61 0.38; N -0.52 0.02 2.03; N -1.32 0.39 -1.58; Ta -0.04 2.61 -0.41; Ta -2.18 -1.46 -1.15; Ta 1.22 -1.32 2.24; N -1.98 2.06 0.49; Ta 2.27 -1.20 -1.61; Ta -0.15 -0.29 -3.06; Ta 2.77 1.29 0.63; Ta -1.77 -1.49 2.18; Ta 0.61 1.59 2.85; N 1.42 2.95 1.23; N -0.27 -2.86 2.01; Ta -3.00 1.50 -1.30"}, "host_atoms_displaced_over_1_Å_at_the_start": {}, "rise_in_the_cell's_pressure_on_insertion_GPa": 1.49, "estimated_change_at_a_relaxed_volume_eV": {"solution_energy": -0.05, "barrier": -0.04}, "at_the_top": {"neighbours": {"N": {"count": 5, "shortest_Å": 2.0, "mean_Å": 2.15}, "Ta": {"count": 8, "shortest_Å": 2.6, "mean_Å": 3.1}}, "charge_e": 1.59, "volume_Å³": 12.5, "moment_μB": 0.0}, "moving_most_across_the_top": "the guest", "at_the_end": {"neighbours": {"N": {"count": 5, "shortest_Å": 2.09, "mean_Å": 2.19}, "Ta": {"count": 8, "shortest_Å": 2.59, "mean_Å": 2.92}}, "charge_e": 1.25, "volume_Å³": 12.3, "moment_μB": 0.0}, "jump_Å": 3.42, "neighbours_left_behind": 11, "other_atoms_that_moved_over_1_Å": [], "band": [[0.0, 0.0], [0.2, 0.88], [0.5, 0.72], [0.5, 0.87], [0.2, 1.1], [0.2, 0.86], [1.0, 2.28], [1.8, 2.79], [2.7, 2.33], [3.3, 2.2], [3.4, 1.87]], "other_bands'_tops_eV": ["2.93", "2.93 (unfinished)", "2.93 (unfinished)", "3.33 (unfinished)", "3.34 (unfinished)", "4.21 (unfinished)"], "moved_with_spin": false, "rise_in_the_cell's_pressure_from_start_to_top_GPa": 0.54}}, {"cell": 2, "solution_energy_eV": {"r²SCAN": 0.73, "PBEsol": 0.2, "RPBE": 1.0}, "barrier_eV": {"r²SCAN": 0.96, "PBEsol": 1.06, "RPBE": 0.79}, "top_over_the_element_eV": {"r²SCAN": 1.69, "PBEsol": 1.27, "RPBE": 1.79}, "end_over_start_eV": {"r²SCAN": -0.24, "PBEsol": -0.14, "RPBE": -0.38}, "log10_of_the_hop's_rate_per_s": {"100 °C": {"r²SCAN": -0.1, "PBEsol": -1.4, "RPBE": 2.2, "spread": 3.6}, "400 °C": {"r²SCAN": 6.0, "PBEsol": 5.2, "RPBE": 7.2, "spread": 2.0}}, "in_r²SCAN": {"start's_distance_from_the_void_Å": 0.6, "at_the_start": {"neighbours": {"N": {"count": 5, "shortest_Å": 2.16, "mean_Å": 2.25}, "Ta": {"count": 11, "shortest_Å": 2.89, "mean_Å": 3.22}}, "charge_e": 1.53, "volume_Å³": 13.5, "moment_μB": 0.0, "atoms_near": "N -0.26 -1.96 0.87; N 1.94 -0.88 -0.49; N 1.49 0.63 1.51; N -1.20 1.86 0.50; N -0.04 -1.46 -1.91; N 1.55 2.23 -0.92; Ta 1.87 -1.45 1.66; Ta -1.86 -2.04 -0.99; Ta 0.96 2.53 1.24; N -2.56 -0.13 -1.60; Ta -2.02 0.93 2.17; Ta 2.99 0.92 -0.12; Ta -0.85 0.09 -3.01; Ta 0.92 -2.95 -0.71; Ta -2.37 1.94 -1.19; Ta 2.19 -0.87 -2.53; Ta -2.37 -1.88 1.83"}, "host_atoms_displaced_over_1_Å_at_the_start": {}, "rise_in_the_cell's_pressure_on_insertion_GPa": 0.33, "estimated_change_at_a_relaxed_volume_eV": {"solution_energy": 0.0, "barrier": -0.06}, "at_the_top": {"neighbours": {"N": {"count": 3, "shortest_Å": 2.0, "mean_Å": 2.05}, "Ta": {"count": 9, "shortest_Å": 2.58, "mean_Å": 3.16}}, "charge_e": 1.32, "volume_Å³": 15.2, "moment_μB": 0.0, "atoms_near": "N -0.95 -1.76 -0.03; N 1.64 -0.52 -1.17; N 1.56 1.04 0.90; Ta 2.04 -1.14 1.11; Ta 0.53 2.80 0.43; N -0.30 -1.07 -2.76; Ta 0.59 -2.52 -1.46; Ta -2.24 1.49 1.35; N -1.63 2.52 -0.37; Ta 2.70 1.29 -0.90; N -1.87 -0.32 2.49; Ta -2.18 -1.58 -1.80; Ta -2.78 -1.48 0.96; N 1.29 2.64 -1.69; Ta -0.53 -3.27 1.28"}, "moving_most_across_the_top": "the guest", "at_the_end": {"neighbours": {"N": {"count": 3, "shortest_Å": 2.07, "mean_Å": 2.15}, "Ta": {"count": 9, "shortest_Å": 2.61, "mean_Å": 3.04}}, "charge_e": 0.99, "volume_Å³": 15.0, "moment_μB": 0.0}, "jump_Å": 2.28, "neighbours_left_behind": 9, "other_atoms_that_moved_over_1_Å": [], "band": [[0.0, 0.0], [0.2, 0.19], [0.5, 0.62], [0.9, 0.95], [1.3, 0.9], [1.9, 0.37], [2.3, -0.16]], "other_bands'_tops_eV": ["0.95", "0.95", "1.15"], "moved_with_spin": false, "rise_in_the_cell's_pressure_from_start_to_top_GPa": 1.52}}, {"cell": 2, "solution_energy_eV": {"r²SCAN": -0.33, "PBEsol": -0.58, "RPBE": -0.02}, "barrier_eV": {"r²SCAN": 0.51, "PBEsol": 0.41, "RPBE": 0.46}, "top_over_the_element_eV": {"r²SCAN": 0.18, "PBEsol": -0.17, "RPBE": 0.45}, "end_over_start_eV": {"r²SCAN": 0.23, "PBEsol": 0.04, "RPBE": 0.21}, "log10_of_the_hop's_rate_per_s": {"100 °C": {"r²SCAN": 6.0, "PBEsol": 7.4, "RPBE": 6.6, "spread": 1.4}, "400 °C": {"r²SCAN": 9.3, "PBEsol": 10.1, "RPBE": 9.7, "spread": 0.8}}, "in_r²SCAN": {"start's_distance_from_the_void_Å": 2.1, "at_the_start": {"neighbours": {"N": {"count": 5, "shortest_Å": 1.96, "mean_Å": 2.24}, "Ta": {"count": 9, "shortest_Å": 2.74, "mean_Å": 3.2}}, "charge_e": 1.66, "volume_Å³": 13.5, "moment_μB": 0.0, "atoms_near": "N -1.35 0.82 1.16; N 0.61 1.69 -1.10; N -0.14 -1.19 -1.79; N 1.14 -1.73 0.78; Ta -0.51 -2.67 -0.32; N -1.89 0.88 -1.82; Ta 2.41 -1.32 -0.88; Ta 0.75 0.40 -2.84; Ta 2.63 1.51 -0.67; Ta -2.30 -0.97 1.91; N -0.57 -0.34 3.28; Ta -3.01 1.53 -0.08; Ta 0.60 3.32 0.21; Ta 0.12 -2.24 2.65; N 2.24 2.37 1.28; N -2.36 -2.61 0.51; N 3.51 -0.15 0.56"}, "host_atoms_displaced_over_1_Å_at_the_start": {"Ta": 1}, "rise_in_the_cell's_pressure_on_insertion_GPa": 1.5, "estimated_change_at_a_relaxed_volume_eV": {"solution_energy": -0.05, "barrier": 0.02}, "at_the_top": {"neighbours": {"N": {"count": 5, "shortest_Å": 1.96, "mean_Å": 2.31}, "Ta": {"count": 10, "shortest_Å": 2.85, "mean_Å": 3.25}}, "charge_e": 1.6, "volume_Å³": 14.0, "moment_μB": 0.0}, "moving_most_across_the_top": "the guest", "at_the_end": {"neighbours": {"N": {"count": 5, "shortest_Å": 2.09, "mean_Å": 2.24}, "Ta": {"count": 10, "shortest_Å": 2.9, "mean_Å": 3.17}}, "charge_e": 1.51, "volume_Å³": 13.5, "moment_μB": 0.0}, "jump_Å": 1.94, "neighbours_left_behind": 8, "other_atoms_that_moved_over_1_Å": [], "band": [[0.0, 0.0], [0.2, 0.16], [0.6, 0.57], [0.9, 0.48], [1.3, 0.26], [1.4, 0.21], [1.6, 0.18], [1.7, 0.22], [1.7, 0.21], [1.9, 0.15]], "other_bands'_tops_eV": ["3.39", "3.83", "4.66", "2.64 (unfinished)", "5.97 (unfinished)"], "moved_with_spin": false, "rise_in_the_cell's_pressure_from_start_to_top_GPa": -0.45}}, {"cell": 3, "solution_energy_eV": {"r²SCAN": -0.17, "PBEsol": -0.7, "RPBE": 0.04}, "barrier_eV": {"r²SCAN": 1.93, "PBEsol": 1.76, "RPBE": 1.67}, "top_over_the_element_eV": {"r²SCAN": 1.76, "PBEsol": 1.06, "RPBE": 1.71}, "end_over_start_eV": {"r²SCAN": 1.79, "PBEsol": 1.75, "RPBE": 1.56}, "log10_of_the_hop's_rate_per_s": {"100 °C": {"r²SCAN": -13.1, "PBEsol": -10.9, "RPBE": -9.7, "spread": 3.4}, "400 °C": {"r²SCAN": -1.3, "PBEsol": -0.1, "RPBE": 0.6, "spread": 1.9}}, "in_r²SCAN": {"start's_distance_from_the_void_Å": 0.7, "at_the_start": {"neighbours": {"N": {"count": 5, "shortest_Å": 2.04, "mean_Å": 2.22}, "Ta": {"count": 9, "shortest_Å": 2.88, "mean_Å": 3.06}}, "charge_e": 1.46, "volume_Å³": 13.0, "moment_μB": 0.0, "atoms_near": "N -0.28 1.27 1.58; N 1.41 -0.98 -1.14; N 0.99 1.75 -1.04; N -0.42 -1.99 1.12; N -2.29 0.35 -0.70; Ta 1.61 -2.31 0.61; Ta -0.90 -0.65 2.67; Ta 2.82 0.77 -0.31; Ta 1.04 0.41 -2.77; Ta 1.77 0.72 2.39; Ta -2.51 1.42 1.04; Ta -1.84 -0.66 -2.40; Ta 0.33 3.11 0.47; N -1.69 -2.46 -1.36; Ta 0.35 -2.59 -2.17; N -0.94 1.19 -3.11; N -2.76 -0.28 2.11; N -1.80 3.05 -0.02"}, "host_atoms_displaced_over_1_Å_at_the_start": {}, "rise_in_the_cell's_pressure_on_insertion_GPa": 0.86, "estimated_change_at_a_relaxed_volume_eV": {"solution_energy": -0.01, "barrier": -0.04}, "at_the_top": {"neighbours": {"N": {"count": 4, "shortest_Å": 1.99, "mean_Å": 2.07}, "Ta": {"count": 9, "shortest_Å": 2.71, "mean_Å": 3.09}}, "charge_e": 1.61, "volume_Å³": 12.5, "moment_μB": 0.0, "atoms_near": "N 1.12 -1.14 1.19; N -0.93 1.56 -1.01; N -0.19 -1.39 -1.57; N -1.06 0.61 1.74; Ta -0.57 2.47 0.95; Ta -2.19 -1.60 -0.82; Ta -0.38 0.46 -2.77; N 1.40 2.11 1.45; N 2.67 0.10 -1.20; Ta 0.46 -2.90 0.07; Ta 0.66 0.25 2.88; N -1.50 -2.62 0.95; Ta 1.86 -1.56 -2.29; Ta 3.09 -1.23 0.40; Ta -2.30 -1.05 2.23; N -3.40 -0.38 0.49; Ta -3.10 1.35 -0.81"}, "moving_most_across_the_top": "the guest", "at_the_end": {"neighbours": {"N": {"count": 5, "shortest_Å": 2.03, "mean_Å": 2.17}, "Ta": {"count": 9, "shortest_Å": 2.63, "mean_Å": 3.08}}, "charge_e": 1.61, "volume_Å³": 11.8, "moment_μB": 0.0}, "jump_Å": 2.37, "neighbours_left_behind": 7, "other_atoms_that_moved_over_1_Å": [], "band": [[0.0, 0.0], [0.1, 0.13], [0.7, 0.61], [1.2, 0.84], [1.9, 1.94], [2.2, 1.75], [2.4, 1.7]], "other_bands'_tops_eV": ["2.22 (unfinished)", "4.16 (unfinished)", "4.64 (unfinished)", "2.31 (unfinished)"], "moved_with_spin": false, "rise_in_the_cell's_pressure_from_start_to_top_GPa": 0.8}}, {"cell": 3, "solution_energy_eV": {"r²SCAN": 0.4, "PBEsol": -0.18, "RPBE": 0.44}, "barrier_eV": {"r²SCAN": 1.22, "PBEsol": 1.26, "RPBE": 1.2}, "top_over_the_element_eV": {"r²SCAN": 1.62, "PBEsol": 1.08, "RPBE": 1.64}, "end_over_start_eV": {"r²SCAN": 0.8, "PBEsol": 0.76, "RPBE": 0.89}, "log10_of_the_hop's_rate_per_s": {"100 °C": {"r²SCAN": -3.6, "PBEsol": -4.2, "RPBE": -3.3, "spread": 0.9}, "400 °C": {"r²SCAN": 4.0, "PBEsol": 3.7, "RPBE": 4.1, "spread": 0.4}}, "host_settled_by_eV": {"r²SCAN": 0.29}, "in_r²SCAN": {"start's_distance_from_the_void_Å": 0.1, "at_the_start": {"neighbours": {"N": {"count": 4, "shortest_Å": 2.08, "mean_Å": 2.13}, "Ta": {"count": 9, "shortest_Å": 2.73, "mean_Å": 2.98}}, "charge_e": 1.22, "volume_Å³": 13.2, "moment_μB": 0.0, "atoms_near": "N -0.88 1.16 -1.49; N -1.43 0.26 1.49; N 2.08 0.34 -0.08; N 0.27 -1.42 -1.73; Ta -1.73 -0.79 -1.96; Ta 2.06 -1.30 1.30; Ta -2.12 1.83 0.15; Ta -0.03 -2.94 -0.29; Ta 2.30 -0.92 -1.69; N 0.21 -2.43 1.80; Ta 0.48 2.75 -1.24; Ta -0.15 2.05 2.32; Ta -2.88 -1.21 0.70; Ta -0.54 -0.85 3.04; N -0.56 3.17 0.53; N -2.24 -2.43 -0.77; N 1.90 1.01 -2.81"}, "host_atoms_displaced_over_1_Å_at_the_start": {}, "rise_in_the_cell's_pressure_on_insertion_GPa": 1.49, "estimated_change_at_a_relaxed_volume_eV": {"solution_energy": -0.15, "barrier": 0.01}, "at_the_top": {"neighbours": {"N": {"count": 5, "shortest_Å": 2.07, "mean_Å": 2.22}, "Ta": {"count": 9, "shortest_Å": 2.75, "mean_Å": 3.03}}, "charge_e": 1.38, "volume_Å³": 13.2, "moment_μB": 0.0, "atoms_near": "N -1.56 0.57 1.24; N 1.80 0.87 -0.79; N 0.19 -1.42 -1.67; N -0.88 1.32 -1.71; N -0.12 -1.93 1.34; Ta 2.66 -0.54 0.46; Ta -1.68 -0.51 -2.28; Ta -0.62 -0.48 2.84; Ta -2.11 2.12 -0.18; Ta -0.80 -2.93 -0.42; Ta 0.56 2.74 -1.32; Ta -0.21 2.44 1.96; Ta -3.01 -0.89 0.40; Ta 2.02 -0.40 -2.45; N -2.54 -2.06 -1.23"}, "moving_most_across_the_top": "Ta, 2.7 Å from the guest", "at_the_end": {"neighbours": {"N": {"count": 4, "shortest_Å": 2.07, "mean_Å": 2.16}, "Ta": {"count": 8, "shortest_Å": 2.6, "mean_Å": 3.13}}, "charge_e": 1.51, "volume_Å³": 13.6, "moment_μB": 0.0}, "jump_Å": 1.88, "neighbours_left_behind": 6, "other_atoms_that_moved_over_1_Å": ["Ta 2.0"], "band": [[0.0, 0.0], [0.1, 0.18], [0.2, 0.24], [0.3, 0.12], [0.3, 0.21], [0.4, 0.77], [0.5, 1.23], [0.7, 0.74], [0.8, 0.75], [1.4, 1.05], [1.9, 0.78]], "band's_warnings": ["neb_end_point"], "other_bands'_tops_eV": ["1.24 (to no well)", "2.04 (unfinished)", "2.04 (unfinished)", "2.24 (unfinished)", "2.57 (unfinished)"], "moved_with_spin": false, "rise_in_the_cell's_pressure_from_start_to_top_GPa": -0.08}}], "run_times": ["a search for paths on the learned potential PET-MAD-S 1.6 (113 atoms): 3,311 s on 16 vCPUs (AMD EPYC).", "r²SCAN relaxations and elastic bands in our DFT code, for a guest in a void, 13 runs (113 atoms): 711 to 4,288 s each on 16 vCPUs (AMD EPYC, AMD EPYC 9755, Intel Xeon).", "searches for saddles and their ends with a learned potential, and not DFT, 10 runs (113 atoms): 50 to 144 s each on one shared H100.", "searches for lower electronic states, and single points in r²SCAN, PBEsol and RPBE, in our DFT code, 3 runs (112 to 113 atoms): 2,458 to 7,296 s each on 16 vCPUs (AMD EPYC, AMD EPYC 9755, Intel Xeon Platinum 8488C).", "r²SCAN relaxations and elastic bands in our DFT code, for a guest in a void, 11 runs (113 atoms): 35 to 136 s each on one H100.", "a search for paths on the learned potential PET-MAD-S 1.6, 5 runs (113 atoms): 1,541 to 2,804 s each on 4 vCPUs (AMD EPYC).", "searches for lower electronic states, and single points in r²SCAN, PBEsol and RPBE, in our DFT code, 8 runs (112 to 113 atoms): 40 to 136 s each on one H100.", "r²SCAN relaxation of an element's crystal in our DFT code (1 atoms): 9 s on 8 vCPUs (AMD EPYC).", "PBEsol relaxation of an element's crystal in our DFT code (1 atoms): 7 s on 8 vCPUs (AMD EPYC).", "RPBE relaxation of an element's crystal in our DFT code (1 atoms): 6 s on 8 vCPUs (AMD EPYC).", "searches for lower electronic states, and single points in r²SCAN, PBEsol and RPBE, in our DFT code (112 atoms): 43 s on one H200."]}